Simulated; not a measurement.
{"formula": "CaY2CuAu2In3", "space_group": "Amm2", "property": "plasma frequency and Fermi velocity", "method": {"name": "r²SCAN", "program": "The DFT code and BoltzTraP2 26.3.1", "known_error": "In our tests on 28 metals, its plasma frequencies missed the measured ones by 13% in the median and were mostly too high, most of all in the magnets Fe and FeSn, at 1.7 and 2.6 times the measured."}, "notes": ["BoltzTraP2 interpolated the bands from 455 irreducible k-points. The sums over the Fermi surface are at 300 K, without spin–orbit coupling. The plasma frequency is Drude's, unscreened. All electrons are taken to have one mean free path λ, which isn't calculated. Correlations that make electrons heavier are left out."], "values": {"plasma_frequency_eV": 4.02, "rms_fermi_velocity_1e5_m_per_s": 5.65, "resistivity_times_mean_free_path_1e-16_ohm_m2": 18.3, "lowest_plasma_frequency_eV": 2.96, "highest_plasma_frequency_eV": 5.48, "resistivity_times_mean_free_path_along_best_axis_1e-16_ohm_m2": 10.5, "resistivity_times_mean_free_path_along_worst_axis_1e-16_ohm_m2": 29.9}, "structure": {"cell": {"a": 3.859, "b": 13.384, "c": 7.759}, "sites": [["Ca", "2a", 0, 0, 0], ["Y", "4d", 0, 0.2038, 0.3882], ["Cu", "2a", 0, 0, 0.5868], ["Au", "4e", 0.5, 0.1695, 0.0942], ["In", "2b", 0.5, 0, 0.3429], ["In", "4e", 0.5, 0.1222, 0.717]], "relaxed_in": "r²SCAN", "starting_structure": "a calculated one from the Open Quantum Materials Database"}, "ground_state": {"method": "r²SCAN", "program": "dft", "energy_above_hull_meV_per_atom": 0, "magnetic_order": "none"}, "notes_on_the_results": {"notes": ["The plasma frequency is 5.48 eV along a, 3.13 along b and 2.96 along c, with a root mean square of 4.02. On their own k-mesh, these sums have 0.43 states per eV and atom at the Fermi level.", "The resistivity times λ is 10.5 × 10⁻¹⁶ Ω m² along a, 28.2 along b and 29.9 along c, with a harmonic mean of 18.3."]}, "run_times": {"this_property": ["r²SCAN single point with band energies (9 atoms, 224 k-points, bands at 73 k-points): 36 s on 4 vCPUs (AMD EPYC).", "r²SCAN single point with band energies, 4 runs (9 atoms, 224 k-points): from 14 s (bands at 189 k-points) to 35 s (bands at 320 k-points) on 16 vCPUs (AMD EPYC), summing to 1.8 min.", "BoltzTraP2, band interpolation and Boltzmann transport, 3 runs (9 atoms, 5 bands): from 8 s (189 irreducible k-points) to 11 s (73 irreducible k-points) on 4 vCPUs (AMD EPYC), summing to 27 s.", "Together these used 32 vCPU-minutes."]}}